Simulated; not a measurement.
{"step": "Al(CH3)3* → Al(CH3)2* + CH3*", "covered_by": "Ir*, 16 in the cell, or 15.6 a nm²", "face": "IrAl(110)", "about": "Part of a network of reactions for the thermal atomic layer deposition of IrAl on itself. The slab was cut from the crystal at rev-vdW-DF2's lattice (a = 3.006 Å), and is 6.5 Å thick, with its lowest 50% of atoms held and Al and Ir outermost. In rev-vdW-DF2 it had the lowest surface energy, by only 1 to 3%, of 8 endings of 5 low-index faces that aren't polar, each in its smallest cell, at chemical potentials midway between those of the film's equilibria with its two neighbouring solids. In rev-vdW-DF2's tests of this slab with Cl, CO and an adatom, a finer k-mesh than the energies' moved an energy of adsorption by up to 0.04 eV (2.2%), a wider cell (where the site was the same) by 0.02 eV (1.0%), and more held layers by 0.08 eV (4.1%), where the percentages are of those energies' mean size.", "method": "Plane-wave PAW DFT in our DFT code. rev-vdW-DF2 made the structures and vibrations, from starts that learned potentials proposed, and r²SCAN+rVV10, optB88-vdW and RPBE are single points on those structures. optB88-vdW is close kin to rev-vdW-DF2, so their agreement shows little. RPBE has no dispersion, so it binds large fragments too weakly, to the slab and to each other. A star marks what is adsorbed. Energies are electronic, with no zero-point energy unless they say so. PET-MAD ran with D3 dispersion. The slab is Al32Ir32, with its lowest 32 atoms held, in a cell of 1.02 nm² by 27.5 Å, with a dipole correction. Its k-mesh is 2×2 shifted for structures and 3×3 for energies, which are extrapolated from a Gaussian smearing of 0.2 eV. Each energy had a search for lower electronic states. rev-vdW-DF2's also tested for a magnet, and the other methods have spin only where it found one. In a bond or a structure the slab's atoms are marked (s) and the layer's (l), and z is from the slab's highest atom under the layer alone. Atoms count as bonded within 1.22 times the sum of their covalent radii plus 0.1 Å, and hollows of different stacking aren't told apart. Wavenumbers are with the slab held still, so by the reduced mass the stretch of a bond to one of its atoms is too low, by up to about half where that atom is much the lighter. The layer is held still too, so the stretch of a heavy atom's bond to one of its light atoms can be several times too low. The layer serves as the surface. Its atoms stay near their places in the lowest arrangement found in which all touch the slab, and none of the slab's moves by over about 1.8 Å. Each energy is taken against that layer alone. Whatever the equation names is added to the whole layer. Whether such a layer would form, or last at a process's temperature, isn't tested here. Each reactant and product is at its lowest found, in a cell of its own with the whole layer.", "the_layer_alone_in_rev-vdW-DF2": {"copies_by_their_bonds": {"Ir to 1 Al and 2 Ir": 4, "Ir to 2 Al and 2 Ir": 4, "Ir to 2 Al and 1 Ir": 4, "Ir to 1 Al and 1 Ir": 4}, "contacts_of_bonding_length_between_copies": {"Ir–Ir": 44}}, "search": "The learned potential PET-MAD began 18 scans and 40 guesses with the bonds half made, and refined the lowest. DFT tried 4 of its lowest paths, and a lower one may exist. Moves between sites are taken to be faster than the step.", "known_errors": ["Against 15 barriers of small molecules on Ru, Rh, Ir and NiAl, derived from measurements (three are those of functionals that match molecular beams, one of them RPBE), the mean absolute error was 0.41 eV (46% of the mean size) in rev-vdW-DF2, 0.50 (55%) in r²SCAN+rVV10, 0.35 (39%) in optB88-vdW and 0.16 (18%) in RPBE. On average rev-vdW-DF2 put the 7 from the gas 0.56 eV (77%) too low, the 5 splittings on the surface 0.29 eV (31%) too low and the 3 recombinations 0.28 eV (22%) too high. In rev-vdW-DF2, 29 differences between them of over 0.2 eV (0.87 on average) were 58% off, and 86% had the right sign. So rev-vdW-DF2 missed our pass mark (0.2 eV and 25%, with differences under 50% off and 85% right in sign). RPBE met it. Trends between faces are barely tested. No measured case had a halogen, a precursor or a large ligand, or was on Mo or a silicide.", "In all 26 whole reactions that were checked against tabulated enthalpies (of metal halides, carbonyls and RuO₄), all four methods put the way from the gaseous precursor to the film too far uphill, by a mean 1.6 to 1.9 eV a molecule (47% to 57% of the mean size). Their spread doesn't show this error, and how it's shared among the steps is unknown.", "That check is of clean faces. Among spectators only two values were checked, water's binding among O on Ru and CO's barrier to burning among O on Rh (with 0.44 of a layer, against the measured 0.5), and the mean absolute error was 0.18 eV (20% of the mean size) in rev-vdW-DF2, 0.33 (37%) in r²SCAN+rVV10, 0.18 (21%) in optB88-vdW and 0.27 (30%) in RPBE. These are too few for a pass.", "A lower arrangement may exist. A fragment that is no step's reactant has seldom had such a start.", "Of 161 random states and tops on covered faces, a search twice as long from another seed found one lower by over 0.1 eV for 29 (18%), by 1.12 eV at most, and only a higher one for 25. It found one for 1 of the 2 that had none.", "In 14 random cases with no spin in the narrower cells, VASP's r²SCAN+rVV10 gave the saddles' heights over their two ends within 0.008 eV of this program's on average (1.0% of their mean size), and 0.04 eV at worst."], "outcome": "On the lowest proposed path DFT found no saddle, and its start relaxed straight to the products. The top is no stationary point: DFT relaxed it with its reacting coordinates held where PET-MAD's path was highest, and with springs on any other bond within the adsorbate that was about to part.", "top_above_the_free_molecule_eV": {"covered": {"r²SCAN+rVV10": -3.13, "optB88-vdW": -2.74, "RPBE": -1.47, "signs": "agree"}, "clean": {"rev-vdW-DF2": -1.81, "r²SCAN+rVV10": -2.07, "optB88-vdW": -1.77, "RPBE": -0.77}}, "top_above_the_products_eV": {"covered": {"r²SCAN+rVV10": 0.15, "optB88-vdW": 0.31, "RPBE": 0.41}, "clean": {"rev-vdW-DF2": 0.26, "r²SCAN+rVV10": 0.34, "optB88-vdW": 0.17, "RPBE": 0.28}}, "rates": {"about": "By transition-state theory, at kT/h over the highest in free energy of the top and the two sides, with no tunnelling, diffusion or count of equivalent paths. Where two fragments meet, a constant is per site, and is to be multiplied by both coverages. The adsorbate's atoms vibrate harmonically on a rigid slab, with imaginary modes and those under 50 cm⁻¹ raised to that, which understates the entropy of what is loosely bound. They leave out the layer's own vibrations and the entropy of its arrangements. The reactants apart have no energy here, so no rise to them is counted.", "°C": [200, 300, 400], "backward": {"rev-vdW-DF2_zero_point_change_to_the_top_eV": -0.01, "rev-vdW-DF2_prefactor_over_the_top_at_300_°C_per_s": "2.7e+11", "log10_rate_constant_per_s": {"rev-vdW-DF2": [9.3, 9.7, 9.9], "r²SCAN+rVV10": [10.0, 10.2, 10.4], "optB88-vdW": [8.3, 8.8, 9.2], "RPBE": [7.3, 8.0, 8.4], "range": [2.7, 2.2, 2.0], "range_without_RPBE": [1.7, 1.4, 1.2]}}}, "in_rev-vdW-DF2": {"apart": {"Al(CH3)2*": "Al to 3 Ir; C to 1 Ir", "CH3*": "C to 1 Ir"}, "along_the_path": {"top": {"eV_against_the_top_on_the_structures_mesh": 0.0, "parting_Al1–C6_Å": 2.85, "bonded": "Al to 3 Ir; C to 1 Ir (×2)"}, "after": {"eV_against_the_top_on_the_structures_mesh": -0.04, "parting_Al1–C6_Å": 3.06, "bonded": "Al to 3 Ir; C to 1 Ir; C to 2 Ir; H to 1 Ir"}}, "at_the_top": {"bonds_to_the_slab_Å": {"Al1–Ir(l)": [2.46, 2.48, 2.52], "C2–Ir(l)": [2.13], "C6–Ir(l)": [2.1]}, "own_bonds_Å": {"Al1–C2": 2.42, "C6–H8": 1.16, "Al1–C10": 1.95}, "bader_charge_e": 1.06, "bader_charges_e": {"Al1": 2.15, "C2": -0.27, "C6": -0.19, "C10": -0.72}, "work_function_eV": {"the_layer_alone": 5.6, "with_it": 4.67}, "wavenumbers_cm-1": "72 83 97 113 124 147 160 180 200 220 285 324 465 485 642 656 671 717 748 783 809 1176 1241 1278 1293 1369 1394 1400 1422 1427 2347 2825 2921 2925 2934 2984 3002 3014 3019", "structure_Å": "Al1 0.00 0.00 4.10; C2 2.25 0.81 4.46; H3 1.92 0.01 5.16; H4 3.35 0.70 4.46; H5 2.01 1.78 4.92; C6 0.84 -2.72 4.20; H7 1.63 -2.19 4.75; H8 1.30 -3.78 4.09; H9 -0.03 -2.92 4.84; C10 -0.74 0.11 5.90; H11 -0.27 -0.59 6.61; H12 -0.63 1.13 6.31; H13 -1.82 -0.11 5.86; Ir(l) 0.24 -1.78 2.42; Ir(l) 1.67 0.72 2.42; Ir(l) -1.00 0.75 1.92"}}, "notes": ["Al(CH3)3* has no energy on this layer, as no state was found in which both stay whole.", "The clean face's top is no saddle."], "doubts": ["Some of these results are doubtful; see the notes after them."], "notes_on_the_results": {"doubts": ["In rev-vdW-DF2 2 of 6 starts of Al(CH3)2* didn't stay as they were. The lowest of those became Al(CH3)* + CH3*, 0.53 eV below the given state, which may be short-lived.", "In rev-vdW-DF2 1 of 5 starts of CH3* didn't stay as they were. The lowest of those became CH2* + H*, 0.34 eV below the given state, which may be short-lived."]}, "run_times": ["a search for a fragment's layers with the learned potential PET-MAD (84 atoms): 1,103 s on 16 vCPUs (AMD EPYC).", "anneals by molecular dynamics, and relaxations with a learned potential, and not DFT (80 atoms): 140 s on one shared H100.", "relaxations with a learned potential, and not DFT (80 atoms): 1 s on one shared H100.", "rev-vdW-DF2 relaxation of a slab in our DFT code, 3 runs (80 atoms): 69 to 182 s each on 16 vCPUs (AMD EPYC).", "rev-vdW-DF2 single point on a slab in our DFT code, with a search for lower electronic states, 4 runs (80 to 93 atoms): 33 to 1,093 s each on 16 vCPUs (AMD EPYC, Intel Xeon).", "a search for a fragment's poses with the learned potential PET-MAD (93 atoms): 1,168 s on 16 vCPUs (AMD EPYC).", "a search for a step's saddles with the learned potential PET-MAD (93 atoms): 1,083 s on 16 vCPUs (Intel Xeon).", "rev-vdW-DF2 search for a saddle and its ends in our DFT code, with the learned potential PET-MAD choosing the steps (93 atoms): 1,436 s on 16 vCPUs (Intel Xeon).", "r²SCAN+rVV10 single point on a slab in our DFT code, with a search for lower electronic states, 2 runs (80 to 93 atoms): 196 to 480 s each on 16 vCPUs (Intel Xeon).", "optB88-vdW single point on a slab in our DFT code, with a search for lower electronic states, 2 runs (80 to 93 atoms): 67 to 133 s each on 16 vCPUs (Intel Xeon).", "RPBE single point on a slab in our DFT code, with a search for lower electronic states, 2 runs (80 to 93 atoms): 42 to 55 s each on 16 vCPUs (AMD EPYC, Intel Xeon).", "rev-vdW-DF2 force constants of an adsorbate by finite differences in our DFT code, 3 runs (93 atoms): 351 to 914 s each on 16 vCPUs (AMD EPYC, Intel Xeon)."]}